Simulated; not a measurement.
{"formula": "Ca2ScVO6", "space_group": "P2_1/c", "property": "electric field gradients and quadrupole couplings", "method": {"name": "r²SCAN", "program": "dft", "known_error": "In our tests on 74 crystals, 83 quadrupole couplings of various elements lay typically 10% from the measured ones, and within 25% four times in five, though small ones can be far off."}, "notes": ["The gradients are for atoms at rest. Vzz is the tensor's principal value of largest size. A coupling is the size of eQVzz/h, for the isotope's tabulated quadrupole moment Q (Stone, IAEA, INDC(NDS)-0833, 2021). A site's number counts its element's sites in the structure's order.", "The remaining notes are on the crystal's structure and ground state.", "In our tests on thirteen oxides of pentavalent V, the gap in r²SCAN was from 13% narrower than the measured one to 30% wider, and more often wider."], "caution": "Some of these results are doubtful; see the notes after them.", "values": {"sites": {"Ca": {"Vzz_1e21_V_per_m2": -2.06, "asymmetry": 0.17, "isotope": "43Ca", "quadrupole_coupling_size_MHz": 2.04, "highest_NQR_line_MHz": 0.435}, "Sc": {"Vzz_1e21_V_per_m2": -0.54, "asymmetry": 0.42, "isotope": "45Sc", "quadrupole_coupling_size_MHz": 2.89, "highest_NQR_line_MHz": 0.608}, "V": {"Vzz_1e21_V_per_m2": 0.82, "asymmetry": 0.82, "Vzz_axis": "towards a neighbouring O", "isotope": "51V", "quadrupole_coupling_size_MHz": 1.03, "highest_NQR_line_MHz": 0.205}, "O1": {"Vzz_1e21_V_per_m2": 2.17, "asymmetry": 0.33, "isotope": "17O", "quadrupole_coupling_size_MHz": 1.34, "highest_NQR_line_MHz": 0.395}, "O2": {"Vzz_1e21_V_per_m2": 1.91, "asymmetry": 0.89, "isotope": "17O", "quadrupole_coupling_size_MHz": 1.18, "highest_NQR_line_MHz": 0.318}, "O3": {"Vzz_1e21_V_per_m2": 2.31, "asymmetry": 0.89, "isotope": "17O", "quadrupole_coupling_size_MHz": 1.43, "highest_NQR_line_MHz": 0.386}}}, "structure": {"cell": {"a": 5.381, "b": 5.513, "c": 9.353, "beta": 124.89}, "sites": [["Ca", "4e", 0.2607, 0.0487, 0.7495], ["Sc", "2a", 0, 0, 0], ["V", "2d", 0.5, 0, 0.5], ["O", "4e", 0.1796, 0.024, 0.2638], ["O", "4e", 0.2626, 0.6943, 0.0427], ["O", "4e", 0.3545, 0.2199, 0.0462]], "relaxed_in": "r²SCAN", "starting_structure": "a calculated one from the Alexandria database"}, "ground_state": {"method": "r²SCAN", "program": "dft", "energy_above_hull_meV_per_atom": 59, "magnetic_order": "none"}, "notes_on_the_results": {"notes": ["By Löwdin's projections, V's d orbitals hold 3.12 electrons, and dxy + dx²−y² − (dxz + dyz)/2 − dz² is +0.01, with z along the axis of Vzz. These counts move charge from anions to cations, so they compare only between sites with like neighbours, and to about 0.03 electron. A positive imbalance makes Vzz more positive, but uneven p orbitals, which aren't counted, often outweigh it.", "Where the asymmetry is near 1, Vzz's sign and axis say little."]}, "run_times": {"this_property": ["r²SCAN single point with electric field gradients (20 atoms, 200 k-points): 6 s on 16 vCPUs (AMD EPYC).", "r²SCAN single point (20 atoms, 200 k-points): 12 s on 16 vCPUs (AMD EPYC).", "Together these used 4.8 vCPU-minutes."]}}